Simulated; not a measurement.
{"formula": "Sr2Mg4GaSn3", "space_group": "P-4m2", "property": "relaxed structure and formation energy", "method": {"name": "r²SCAN", "program": "dft", "known_error": "On alloys and other crystals with few anions or none in our tests, it missed measured formation enthalpies by 0.05 eV per atom and volumes by 1.5% on average. Its competing phases and elements may have used any of our builds. Put on one zero, their energies agreed within 0.13 meV per atom in nine of ten, but about one magnetic run in fifty ended in another state."}, "notes": ["A learned potential took the relaxation's first steps, and DFT finished it. No distortion of lower symmetry was looked for, except any that an order of spins or orbitals brings, so the crystal may be unstable against one.", "The values with spin–orbit coupling rest on a further run, with no atom moved. All the others leave it out.", "The hull is built from a list of measured and predicted phases of these elements, in the same method. Most of those were relaxed by a learned potential and then loosely by DFT, which in a few left the potential's cell as it was.", "The states at the Fermi level are averaged over about 0.1 eV.", "A label such as Mg1 counts that element's sites, in the structure's order.", "Our list of phases has no other structure of this formula, so none was compared.", "r²SCAN puts grey tin, the reference for Sn, about 0.1 eV per atom too far below white tin, the metal (against the real difference in Mehl et al., arXiv:2010.07168). So a metal's formation energy can be about 0.1 eV too high for each Sn atom, as our fit to measured intermetallics also finds, with a wide scatter. That changes its energy above the hull only where elemental Sn is a competing phase."], "values": {"formation_energy_eV_per_atom": -0.462, "energy_above_hull_meV_per_atom": 42, "cohesive_energy_eV_per_atom": 2.77, "band_gap_eV": 0.0, "states_at_fermi_level_per_eV_per_atom": 0.32, "unenhanced_sommerfeld_coefficient_mJ_per_K2_per_mol_of_atoms": 0.75, "density_g_per_cm3": 4.3, "volume_Å3_per_atom": 27.0, "magnetic_order": "none", "formation_energy_with_spin_orbit_eV_per_atom": -0.463, "band_gap_with_spin_orbit_eV": 0.0, "states_at_fermi_level_with_spin_orbit_per_eV_per_atom": 0.3, "dimensions_of_bonding": 3, "is_polar": false, "nearest_neighbours_Å": {"Mg–Sn": 2.79, "Mg–Ga": 2.84, "Sr–Mg": 3.6}, "neighbours": {"Sr": "8 Mg (4 at 3.60 and 4 at 3.93 Å), 6 Sn (4 at 3.62 and 2 at 3.78 Å) and 2 Ga at 3.78 Å", "Mg1 and Mg2": "4 Sn at 2.92 Å, 4 Mg at 3.33 Å and 4 Sr at 3.93 Å", "Mg3": "3 Sn (1 at 2.79 and 2 at 2.84 Å), 2 Ga at 2.84 Å and 4 Sr at 3.60 Å", "Ga": "4 Mg at 2.84 Å, 4 Sn at 3.33 Å and 4 Sr at 3.78 Å [distorted cuboctahedron]", "Sn1": "4 Mg at 2.84 Å, 4 Ga at 3.33 Å and 4 Sr at 3.78 Å [distorted cuboctahedron]", "Sn2": "5 Mg (1 at 2.79 and 4 at 2.92 Å) and 4 Sr at 3.62 Å"}, "lowest_mixture_of_other_formulas": [{"formula": "Mg2Sn", "space_group": "Fm-3m", "share_of_atoms": 0.3, "formation_energy_eV_per_atom": -0.26, "structure_is_from": "the Materials Project"}, {"formula": "SrMgSn", "space_group": "Pnma", "share_of_atoms": 0.3, "formation_energy_eV_per_atom": -0.667, "structure_is_from": "the Materials Project"}, {"formula": "Sr3Mg4Sn4", "space_group": "Immm", "share_of_atoms": 0.275, "formation_energy_eV_per_atom": -0.601, "structure_is_from": "Alexandria"}, {"formula": "SrGa4", "space_group": "I4/mmm", "share_of_atoms": 0.125, "formation_energy_eV_per_atom": -0.479, "structure_is_from": "the Materials Project"}], "energy_above_that_mixture_meV_per_atom": 42}, "structure": {"cell": {"a": 4.702, "c": 12.209}, "sites": [["Sr", "2g", 0, 0.5, 0.2578], ["Mg", "1a", 0, 0, 0], ["Mg", "1b", 0.5, 0.5, 0], ["Mg", "2g", 0, 0.5, 0.6301], ["Ga", "1c", 0.5, 0.5, 0.5], ["Sn", "1d", 0, 0, 0.5], ["Sn", "2g", 0, 0.5, 0.8585]], "relaxed_in": "r²SCAN", "before_relaxation": {"source": "a calculated one from the Alexandria database", "space_group": "P-4m2", "cell": {"a": 4.726, "c": 12.279}, "sites": [["Sr", "2g", 0, 0.5, 0.2575], ["Mg", "1a", 0, 0, 0], ["Mg", "1b", 0.5, 0.5, 0], ["Mg", "2g", 0, 0.5, 0.63], ["Ga", "1c", 0.5, 0.5, 0.5], ["Sn", "1d", 0, 0, 0.5], ["Sn", "2g", 0, 0.5, 0.8582]]}}, "notes_on_the_results": {"notes": ["The formation energy is relative to fcc Sr (ferromagnetic in r²SCAN, unlike the real metal; the moments lower that metal by about 8 meV per Sr atom), hcp Mg, α-Ga and grey Sn.", "No moments survive from a start with parallel spins."]}, "run_times": {"relaxation_and_ground_state": ["The learned potential PET-MAD, first guess at the structure, which DFT may not use (10 atoms): 13 s on 4 vCPUs (AMD EPYC).", "r²SCAN single point, 4 runs (10 atoms): from 12 s (128 k-points, light settings) to 28 s (324 k-points) on 4 vCPUs (AMD EPYC), summing to 83 s.", "r²SCAN relaxation (10 atoms, 128 k-points, 5 steps): 34 s on 4 vCPUs (AMD EPYC).", "r²SCAN single point with band energies (10 atoms, 196 k-points, bands at 104 k-points): 14 s on 16 vCPUs (AMD EPYC).", "r²SCAN single point with density of states (10 atoms, 72 k-points, 576-point k-mesh for the density of states): 17 s on 4 vCPUs (AMD EPYC).", "r²SCAN+SOC single point with density of states (10 atoms, 72 k-points, 576-point k-mesh for the density of states): 27 s on 16 vCPUs (AMD EPYC).", "Together these used 21 vCPU-minutes."]}}